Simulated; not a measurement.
{"formula": "C18H24CuN6O6", "space_group": "P-1", "property": "refractive index and optical absorption", "method": {"name": "r²SCAN+rVV10 by independent particles, moved to HSE06's gap, without excitons, local fields, phonons or spin–orbit coupling", "program": "dft", "known_error": "We have no test on magnets, and in our tests on 54 other crystals with direct gaps over 1.2 eV, it missed the refractive index measured below the gap by 3% on average."}, "notes": ["In a magnet one shift for all transitions is crude, and those within an ion's own shell, which colour many such crystals, are missing. Local fields, which are strong in a molecule or a molecular ion, would lower the index most along its bonds, and can halve the birefringence, though they hardly changed a carbonate's.", "The onsets share the error of HSE06's gap. In our tests on nine magnetic oxides of copper, HSE06's gap was always wider than the measured one, by 1.4 eV on average.", "Coordinates of k are in the reciprocal axes of the conventional cell.", "The remaining notes are on the crystal's structure and ground state.", "Without a U, the gap in r²SCAN+rVV10 of a compound with moments on an open d shell can be several times too narrow.", "r²SCAN+rVV10 can choose the wrong magnetic order, or give one to a crystal that really has none."], "caution": "Some of these results are doubtful; see the notes after them.", "values": {"refractive_index_at_long_wavelengths": 1.72, "electronic_permittivity": 2.95, "refractive_index_at_589_nm": 1.75, "refractive_index_at_589_nm_by_polarisation": {"at 36° from b": 1.6, "at 44° from a": 1.78, "at 53° from c": 1.85}, "birefringence_at_long_wavelengths": 0.233, "birefringence_at_589_nm": 0.256, "abbe_number": 30, "onset_of_direct_absorption_at_1_per_μm_eV": 3.59, "onset_above_band_gap_eV": 0.06, "onset_of_direct_absorption_at_10_per_μm_eV": 5.38, "direct_absorption_at_589_nm_per_μm": 0, "efficiency_of_an_ideal_solar_cell_0.5_μm_thick_by_direct_absorption_percent": 0.5}, "structure": {"cell": {"a": 7.637, "b": 8.604, "c": 8.83, "alpha": 65.05, "beta": 87.06, "gamma": 67.25}, "sites": [["N", "2i", 0.0576, 0.1393, 0.1049], ["N", "2i", 0.1872, 0.7584, 0.1772], ["N", "2i", 0.439, 0.7805, 0.4979], ["H", "2i", -0.0031, 0.7291, 0.3511], ["H", "2i", 0.0538, 0.6127, 0.7058], ["H", "2i", 0.1409, 0.1811, 0.4243], ["H", "2i", 0.1604, 0.4662, 0.0946], ["H", "2i", 0.2134, 0.4115, 0.5558], ["H", "2i", 0.3468, 0.2467, 0.2117], ["H", "2i", 0.3206, 0.1075, 0.8221], ["H", "2i", 0.2796, 0.9931, 0.7395], ["H", "2i", 0.3124, 0.8395, 0.5349], ["H", "2i", 0.405, 0.7643, 0.0271], ["H", "2i", 0.3644, 0.5505, 0.7859], ["H", "2i", 0.4882, 0.8598, 0.3982], ["Cu", "1a", 0, 0, 0], ["C", "2i", 0.0089, 0.8487, 0.7531], ["C", "2i", 0.0667, 0.265, 0.2955], ["C", "2i", 0.1388, 0.6602, 0.3247], ["C", "2i", 0.1675, 0.2401, 0.0434], ["C", "2i", 0.1947, 0.3164, 0.1621], ["C", "2i", 0.2589, 0.4834, 0.4379], ["C", "2i", 0.3657, 0.6803, 0.1436], ["C", "2i", 0.4425, 0.3958, 0.3999], ["C", "2i", 0.4947, 0.5041, 0.2489], ["O", "2i", 0.1202, 0.9182, 0.677], ["O", "2i", 0.2345, 0.2647, 0.9097], ["O", "2i", 0.379, 0.026, 0.7663]], "relaxed_in": "r²SCAN+rVV10", "starting_structure": "a measured one from the Crystallography Open Database"}, "ground_state": {"method": "r²SCAN+rVV10", "program": "dft", "energy_above_hull_meV_per_atom": 147, "magnetic_order": "ferromagnetic", "kind_of_order_is_decided_in_this_method": false}, "notes_on_the_results": {"notes": ["Every transition is moved up by 1.48 eV, which makes the least direct gap 3.56 eV, as in HSE06. The band gap in HSE06 is 3.52 eV, and without phonons nothing is absorbed between the two.", "The transition across r²SCAN+rVV10's least direct gap, at a point near k = (0.49, 0.2, 0.22), is weak: its Kane energy 2|p|²/m is 0.01 eV, as a mean over polarisations. The first transition at that point whose mean Kane energy is 1 eV or more lies 1.91 eV higher.", "Some polarisation reaches 1 per μm at 3.56 eV, but from 3.79 to 4.43 eV none does, and only at 5.21 eV do they all. The first polarisation lies at 17° from b and the last at 31° from a, 83° apart. In between, the strongest absorption falls back to 0.00 per μm, at 3.98 eV.", "Up to 11 eV, the mean ε₂, smoothed by 0.1 eV, has 5 peaks, of which the lowest in energy and the most prominent are 3.0 at 5.6 eV, 3.3 at 6.1 eV, 3.9 at 6.7 eV and 1.5 at 8.4 eV.", "A weaker band lies below the main absorption, and the onset at 1 per μm may be either's.", "The remaining notes are on the crystal's structure and ground state.", "Its volume ends 9% smaller than in the measured structure from which it began. The calculation leaves out thermal and zero-point expansion.", "The magnetic order is undecided, since the lowest states are too close to rank with confidence. The spins lie 7.6 Å or more apart and hardly couple, so they would be paramagnetic at all but the lowest temperatures."]}, "run_times": {"this_property": ["HSE06 single point with band energies (55 atoms, 18 k-points, bands at 7 k-points, spin-polarised): 75 s on 16 vCPUs (Intel Xeon).", "r²SCAN+rVV10 single point with independent-particle optics (55 atoms, 80 k-points, 215 bands, k·p interpolation between the k-points, spin-polarised): 2.7 min on 16 vCPUs (Intel Xeon).", "r²SCAN+rVV10 single point with independent-particle optics (55 atoms, 80 k-points, 1 k-point for the optics, 70 empty bands, spin-polarised): 2.5 min on 16 vCPUs (Intel Xeon).", "Together these used 1.7 vCPU-hours."]}}